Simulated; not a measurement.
{"formula": "ZrC", "space_group": "Fm-3m", "property": "the elastic constants, and the bulk, shear and Young's moduli", "method": {"name": "small strains, starting from the crystal as relaxed in PBEsol", "program": "our DFT code", "run_in": "PBEsol", "as_run": ["Our DFT code strained the relaxed crystal, in PBEsol."], "in_general": "The cell is strained slightly along each independent direction, its atoms are relaxed, and the elastic constants are read from the stresses, in the ground state's own method and magnetic order. The moduli are Hill's means for a dense polycrystal at 0 K. They say how a perfect crystal gives at first, and nothing of when it yields or breaks. Our DFT code, VASP or ABINIT gives the forces and stresses, and our own scripts fit the constants to them. Outside our DFT code they also relax the atoms, and they correct VASP's stress for its cutoff."}, "notes": ["Our DFT code strained the relaxed crystal, in PBEsol."], "values": {"bulk_modulus_in_GPa": 237, "shear_modulus_in_GPa": 171, "Young's_modulus_in_GPa": 413}, "structure": {"cell": {"a": 4.669}, "sites": [["Zr", "4a", 0, 0, 0], ["C", "4b", 0.5, 0.5, 0.5]], "relaxed_in": "PBEsol", "starting_structure": "a measured one from the Crystallography Open Database"}, "notes_on_the_results": {"notes": ["Elastic constants in GPa (atoms relaxed under strains of about 2%): C₁₁ = 499, C₁₂ = 106, C₄₄ = 155.", "A polycrystal, by Hill's mean: bulk modulus 237 GPa, shear modulus 171 GPa, Young's modulus 413 GPa, Poisson's ratio 0.21."]}, "run_times": {"this_calculation": ["Our DFT code, PBEsol relaxation in a fixed cell for the elastic constants, 2 runs (2 atoms, 25×25×25 k-mesh, 1 step): 3 s each on 16 vCPUs (Intel Xeon)."]}}